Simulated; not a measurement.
{"material": "amorphous SiO₂/largely crystalline HfO₂ with an oxide layer of 50% C and 50% Ta", "family": "dipole layers between amorphous silica and largely crystalline hafnia", "design": {"dopant": "Ta", "codopant": "C", "share": 50}, "added_cations_1e14_per_cm2": {"C": 3.63, "Ta": 3.63}, "method": "Learned potentials made this structure. NEP89 quenched the two films, and PET-MAD relaxed them, and then, with every mass set to 25 u, melted the middle of the stack at 5000 K, held it at 3200 K for 4.5 ps, cooled it to 1400 K in 9 ps and then to 100 K, and relaxed it. r²SCAN at 500 eV (PAW, Γ point, dipole correction) then relaxed it for up to 12 steps, towards 0.12 eV/Å. Atoms tagged 0 stayed where the potentials put them, and those tagged 2 moved as one body. The undoped stacks' and crystalline oxides' values were calculated beforehand in the DFT code, with the same PAW files. A threshold shift is the vacuum step of a blank, which is the same stack with a layer of HfO₂, less this stack's. In trials with C alone, no chain of bonds joined the silica to the hafnia in 12 of 16 cells. The shift of such a cell is that of two separate faces with the oxide between them, and not of a bonded gate stack. About half of the carbon was free CO₂.", "check_against_measurements": "This method missed its check: for six elements, differences between mean shifts were 0.32 V off, where 0.25 was allowed and predicting no change gives 0.44. That supports a large change's direction, and not its size. The other quantities are unchecked.", "limits": "There is no silicon channel, gate metal or fixed charge, and the layer was put at the interface by hand. The potentials have no explicit long-range electrostatics. PET-MAD's energies favour large dipoles more than r²SCAN's do, so it probably exaggerates differences between layers. The slab's free faces can set its gap. The melt's height is fixed by an assumed volume for each oxide, which the added thickness mostly repeats.", "note": "This is one small glass. Its step scatters from glass to glass by 0.6 to 1.2 V, depending on the layer, so only the mean of many is a prediction. A state's shares are as the DFT code divides it among the atoms, and another division would give other shares.", "zero_of_the_shifts": "The blank only adds HfO₂ to HfO₂, which should shift nothing, yet its vacuum step lies 0.26 ± 0.05 V from that of the stack with no layer, for an unknown cause. So the zero of these shifts is unsure by about that much, and those from the blank were mostly more negative than the measured ones.", "threshold_shift_of_all_cells_V": {"mean": -0.28, "standard_error": 0.088, "cells": 122, "mean_from_the_stack_with_no_layer": -0.017}, "r2SCAN": {"vacuum_step_hafnia_less_silica_eV": -1.03, "slab_gap_eV": 4.175, "highest_filled_state_shares": {"Si": 0.0, "O": 0.96, "Hf": 0.04, "C": 0.0, "Ta": 0.0}, "lowest_empty_state_shares": {"Si": 0.0, "O": 0.37, "Hf": 0.13, "C": 0.0, "Ta": 0.5}, "threshold_shift_V": 0.409, "largest_force_left_eV_per_angstrom": 0.489, "dopants": {"C": {"effective_coordination_number": 2.22, "oxygen_bond_angstrom": 1.19, "share_of_its_oxygens_on_Si": 0.11, "share_of_its_oxygens_on_Hf": 0.0}, "Ta": {"effective_coordination_number": 4.91, "oxygen_bond_angstrom": 1.954, "share_of_its_oxygens_on_Si": 0.17, "share_of_its_oxygens_on_Hf": 0.61}}, "Si_O_Si_bridges": 45, "oxygens_on_one_Si": 6, "O_O_bonds": 0}, "structure_from_the_learned_potentials": {"cell_angstrom": [10.5, 10.5, 31.0], "elements": "Si O O Si Si O O O O Si O O O Si O Si O Si O O O O Si O Si Si Si Si O O Si O O O Si Si Si Si O O O O Si O O O Si O O O O O O O O Si O O O O O O O O O Si O Si O Si O Si O O O Hf O O Hf O Hf Hf Hf O O Hf Hf O Hf O O O Hf O Hf O O O O O Hf Hf O O Hf O Hf O O O O O O Hf Hf O O Hf O O O O O Hf O Hf O O O Hf O Hf O O O Hf Hf O O Hf O O O O O O C O Ta O Ta O O O Ta O C O O C C O O O Ta O O O O O", "tags": "01111010111010101101110001110011001101001000010100111111110111100010000121221121212121122221121111212221221111211112212212112222221221121211212111111111111111111111111111", "positions_angstrom": [[6.169, 8.598, 8.867], [0.467, 0.286, 11.944], [9.625, 3.177, 10.105], [9.747, 10.066, 11.213], [8.07, 5.469, 13.616], [3.147, 6.063, 7.108], [2.649, 5.326, 11.553], [7.966, 6.501, 6.364], [5.389, 8.126, 10.189], [8.03, 8.011, 12.433], [8.671, 4.804, 14.917], [3.481, 0.656, 8.528], [6.475, 5.557, 13.946], [1.668, 5.991, 7.798], [6.438, 8.168, 12.616], [1.436, 3.488, 6.499], [2.151, 9.638, 13.451], [1.826, 0.544, 12.762], [7.749, 8.847, 9.058], [1.37, 4.324, 14.407], [5.122, 1.313, 10.516], [1.458, 7.612, 11.748], [9.06, 3.06, 6.845], [9.16, 4.525, 7.489], [2.323, 1.757, 8.715], [9.794, 4.122, 11.419], [4.054, 4.952, 12.244], [1.525, 6.257, 10.839], [2.502, 4.258, 5.486], [5.231, 5.897, 5.708], [8.87, 7.907, 9.712], [8.476, 4.665, 12.243], [0.892, 1.212, 9.237], [1.892, 6.64, 9.278], [5.258, 7.574, 11.686], [0.665, 2.917, 13.939], [6.396, 6.218, 6.852], [2.43, 8.15, 12.937], [6.425, 4.864, 7.789], [9.197, 1.808, 7.878], [8.614, 7.009, 13.551], [5.918, 7.503, 7.708], [6.14, 3.351, 7.212], [2.119, 2.193, 7.163], [5.834, 2.175, 8.282], [2.96, 2.779, 9.829], [3.899, 4.96, 6.135], [3.922, 8.104, 12.381], [10.445, 3.09, 5.904], [4.702, 3.563, 6.463], [2.222, 7.242, 14.246], [2.98, 1.024, 11.772], [0.141, 5.435, 10.947], [0.137, 3.209, 12.453], [5.171, 5.947, 11.624], [3.857, 2.165, 11.069], [4.364, 3.391, 11.979], [9.038, 0.672, 10.276], [7.493, 2.953, 6.33], [3.979, 5.127, 13.887], [8.227, 7.231, 11.025], [10.109, 8.84, 10.186], [1.723, 1.705, 13.868], [9.209, 6.753, 8.696], [0.376, 6.528, 6.877], [5.028, 0.92, 8.946], [8.757, 9.455, 12.357], [9.854, 1.72, 9.36], [5.696, 10.062, 8.446], [9.309, 6.097, 7.247], [1.32, 4.409, 7.859], [5.202, 5.497, 14.931], [7.365, 10.044, 23.696], [7.849, 3.122, 19.596], [2.111, 2.308, 25.462], [5.615, 3.68, 23.987], [9.362, 8.19, 18.151], [0.709, 8.529, 19.758], [3.867, 6.263, 25.09], [3.814, 0.651, 19.803], [2.115, 3.678, 23.989], [3.776, 7.133, 21.407], [9.114, 8.93, 23.989], [2.122, 0.919, 21.737], [5.618, 5.118, 25.513], [7.431, 2.216, 21.381], [0.41, 7.291, 21.425], [7.364, 7.518, 23.505], [0.367, 6.265, 25.09], [0.362, 7.517, 23.505], [9.115, 7.559, 25.463], [2.058, 6.016, 21.738], [2.233, 9.98, 20.39], [5.617, 10.368, 25.512], [9.4, 3.846, 16.383], [2.047, 8.622, 21.927], [0.491, 6.024, 19.674], [3.488, 3.422, 19.735], [2.112, 7.558, 25.465], [9.543, 5.162, 17.978], [2.114, 8.929, 23.991], [7.367, 6.264, 25.089], [3.86, 7.517, 23.506], [7.581, 5.969, 19.754], [0.365, 1.015, 25.087], [0.365, 10.042, 23.699], [0.288, 1.958, 21.344], [5.652, 6.776, 21.664], [6.363, 1.086, 20.097], [4.7, 6.733, 15.82], [0.361, 2.266, 23.503], [4.097, 8.858, 20.552], [0.538, 0.534, 19.818], [9.089, 4.73, 20.023], [7.519, 7.248, 21.199], [9.115, 10.368, 25.513], [3.858, 2.266, 23.503], [2.043, 4.61, 20.248], [0.367, 4.794, 23.7], [2.116, 10.367, 25.513], [5.594, 3.079, 21.852], [5.612, 2.31, 25.458], [2.14, 3.394, 21.886], [3.822, 2.202, 21.207], [2.118, 5.116, 25.514], [3.865, 1.016, 25.088], [9.112, 2.31, 25.459], [3.865, 4.793, 23.699], [5.613, 7.559, 25.461], [9.115, 3.68, 23.987], [0.378, 3.443, 19.977], [7.366, 1.016, 25.086], [3.864, 10.042, 23.699], [9.094, 3.418, 21.85], [5.482, 4.211, 15.962], [5.614, 8.93, 23.988], [5.465, 9.826, 19.307], [7.36, 2.269, 23.502], [9.003, 0.85, 21.281], [9.354, 9.783, 19.813], [9.116, 5.118, 25.513], [9.262, 8.648, 21.669], [7.366, 4.795, 23.697], [7.175, 8.948, 20.078], [7.968, 2.679, 16.832], [4.723, 8.305, 18.087], [6.858, 1.313, 13.181], [9.271, 6.082, 21.608], [0.14, 6.931, 17.977], [0.044, 10.12, 16.169], [1.838, 5.82, 15.399], [5.959, 0.36, 17.66], [10.148, 2.53, 15.086], [0.919, 2.924, 17.39], [3.868, 6.75, 17.69], [2.827, 5.094, 16.761], [1.678, 2.052, 17.208], [2.444, 1.216, 17.053], [2.002, 7.412, 17.382], [5.423, 4.182, 17.295], [9.441, 10.054, 15.814], [3.359, 6.245, 19.519], [8.348, 9.973, 15.446], [5.871, 0.804, 13.505], [7.131, 1.698, 18.23], [5.237, 5.255, 17.947], [7.842, 1.834, 12.853], [8.569, 0.527, 18.466], [5.576, 3.082, 17.851], [0.159, 6.21, 16.096]]}, "structure_after_r2SCAN": {"cell_angstrom": [10.5, 10.5, 31.0], "elements": "Si O O Si Si O O O O Si O O O Si O Si O Si O O O O Si O Si Si Si Si O O Si O O O Si Si Si Si O O O O Si O O O Si O O O O O O O O Si O O O O O O O O O Si O Si O Si O Si O O O Hf O O Hf O Hf Hf Hf O O Hf Hf O Hf O O O Hf O Hf O O O O O Hf Hf O O Hf O Hf O O O O O O Hf Hf O O Hf O O O O O Hf O Hf O O O Hf O Hf O O O Hf Hf O O Hf O O O O O O C O Ta O Ta O O O Ta O C O O C C O O O Ta O O O O O", "tags": "01111010111010101101110001110011001101001000010100111111110111100010000121221121212121122221121111212221221111211112212212112222221221121211212111111111111111111111111111", "positions_angstrom": [[6.169, 8.598, 8.867], [0.507, 0.177, 11.986], [9.68, 3.137, 10.192], [9.772, 10.026, 11.221], [8.301, 5.422, 13.777], [3.147, 6.063, 7.108], [2.754, 5.302, 11.486], [7.966, 6.501, 6.364], [5.422, 8.139, 10.221], [8.086, 7.935, 12.446], [8.654, 5.024, 15.278], [3.481, 0.656, 8.528], [6.667, 5.421, 13.827], [1.668, 5.991, 7.798], [6.494, 8.059, 12.651], [1.436, 3.488, 6.499], [2.245, 9.482, 13.48], [1.864, 0.386, 12.826], [7.749, 8.847, 9.058], [1.904, 4.033, 14.518], [5.109, 1.24, 10.524], [1.508, 7.542, 11.806], [9.06, 3.06, 6.845], [9.16, 4.525, 7.489], [2.323, 1.757, 8.715], [10.037, 4.055, 11.495], [4.161, 4.887, 12.132], [1.59, 6.237, 10.842], [2.502, 4.258, 5.486], [5.231, 5.897, 5.708], [8.868, 7.896, 9.717], [8.85, 4.514, 12.534], [0.892, 1.212, 9.237], [1.892, 6.64, 9.278], [5.324, 7.49, 11.691], [0.94, 2.88, 13.905], [6.396, 6.218, 6.852], [2.491, 7.961, 13.046], [6.425, 4.864, 7.789], [9.197, 1.808, 7.878], [8.751, 6.977, 13.556], [5.918, 7.503, 7.708], [6.14, 3.351, 7.212], [2.119, 2.193, 7.163], [5.834, 2.175, 8.282], [2.965, 2.746, 9.847], [3.899, 4.96, 6.135], [3.982, 7.881, 12.46], [10.445, 3.09, 5.904], [4.702, 3.563, 6.463], [2.262, 7.006, 14.32], [2.968, 0.988, 11.83], [0.213, 5.411, 10.921], [0.627, 3.225, 12.358], [5.298, 5.86, 11.522], [3.844, 2.088, 11.081], [4.434, 3.318, 11.921], [9.073, 0.654, 10.296], [7.493, 2.953, 6.33], [4.163, 4.993, 13.788], [8.256, 7.171, 11.022], [10.122, 8.811, 10.181], [1.712, 1.472, 14.001], [9.209, 6.753, 8.696], [0.376, 6.528, 6.877], [5.028, 0.92, 8.946], [8.765, 9.4, 12.342], [9.854, 1.72, 9.36], [5.696, 10.062, 8.446], [9.309, 6.097, 7.247], [1.32, 4.409, 7.859], [5.437, 5.199, 14.812], [7.879, 9.419, 23.749], [8.218, 2.675, 19.671], [2.626, 1.683, 25.515], [6.13, 3.054, 24.039], [9.958, 7.865, 18.073], [1.156, 8.078, 19.828], [4.381, 5.638, 25.142], [4.417, 0.117, 20.003], [2.629, 3.053, 24.042], [4.225, 6.851, 21.399], [9.629, 8.305, 24.042], [2.571, 0.432, 21.76], [6.132, 4.493, 25.566], [7.915, 1.67, 21.433], [0.928, 6.789, 21.462], [7.878, 6.893, 23.558], [0.881, 5.64, 25.142], [0.876, 6.892, 23.558], [9.629, 6.934, 25.515], [2.622, 5.579, 21.762], [2.682, 9.556, 20.356], [6.131, 9.743, 25.565], [9.668, 3.86, 16.402], [2.644, 8.153, 21.932], [1.099, 5.581, 19.701], [3.965, 2.858, 19.788], [2.626, 6.933, 25.517], [9.82, 4.964, 18.175], [2.628, 8.304, 24.043], [7.881, 5.639, 25.141], [4.374, 6.892, 23.559], [7.772, 5.433, 20.181], [0.88, 0.39, 25.14], [0.879, 9.417, 23.752], [0.773, 1.497, 21.35], [6.11, 7.536, 21.848], [6.924, 0.534, 20.124], [4.714, 6.292, 15.76], [0.876, 1.641, 23.556], [4.223, 8.203, 19.939], [1.03, 0.128, 19.768], [9.448, 4.298, 20.111], [8.013, 6.968, 21.334], [9.629, 9.743, 25.565], [4.373, 1.641, 23.556], [2.57, 4.111, 20.303], [0.881, 4.169, 23.752], [2.63, 9.742, 25.566], [6.093, 2.544, 21.918], [6.127, 1.684, 25.511], [2.621, 2.898, 21.934], [4.313, 1.688, 21.296], [2.632, 4.491, 25.567], [4.38, 0.39, 25.14], [9.627, 1.684, 25.511], [4.38, 4.168, 23.752], [6.127, 6.934, 25.514], [9.63, 3.055, 24.04], [0.836, 3.032, 20.028], [7.88, 0.391, 25.138], [4.379, 9.417, 23.752], [9.57, 2.897, 21.894], [5.731, 3.804, 15.678], [6.129, 8.305, 24.041], [6.001, 9.287, 19.284], [7.875, 1.644, 23.555], [9.519, 0.358, 21.272], [9.821, 9.347, 19.771], [9.631, 4.493, 25.565], [9.765, 8.168, 21.722], [7.88, 4.17, 23.75], [7.833, 8.5, 19.947], [8.493, 2.431, 16.992], [5.663, 7.594, 18.013], [6.451, 1.268, 13.519], [9.806, 5.634, 21.609], [0.69, 6.544, 18.06], [0.211, 10.1, 15.856], [2.53, 5.487, 15.518], [6.435, -0.102, 17.732], [10.17, 2.817, 14.816], [1.066, 2.565, 17.186], [4.444, 6.244, 17.87], [3.305, 4.617, 16.984], [1.887, 1.731, 17.234], [2.704, 0.923, 17.288], [2.599, 6.977, 17.498], [5.85, 3.697, 17.008], [9.571, 10.085, 15.642], [4.089, 5.618, 19.664], [8.437, 10.065, 15.407], [5.466, 0.688, 13.725], [7.624, 1.301, 18.254], [5.879, 4.79, 17.685], [7.428, 1.86, 13.305], [9.079, 0.164, 18.434], [5.966, 2.568, 17.503], [0.755, 5.617, 16.288]]}, "run_times": ["melt and quench of 2 cells with the learned potential PET-MAD, 64 runs (170 atoms): 2,721 to 7,234 s each on 4 vCPUs (AMD EPYC, Intel Xeon).", "r²SCAN relaxation, 125 runs (170 atoms): 143 to 1,451 s each on 16 vCPUs (AMD EPYC, Intel Xeon).", "HSE06 single point, 4 runs (170 atoms): 526 to 774 s each on 16 vCPUs (AMD EPYC, Intel Xeon)."]}